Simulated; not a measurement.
{"formula": "TlCaMnCl6", "space_group": "P-3", "property": "orbital make-up of the electronic states", "method": {"name": "r²SCAN+U+rVV10 (U = 1.7 eV on Mn), with Löwdin's projections of the states", "program": "our DFT code", "known_error": "In our tests on eleven compounds of Cr to Ni, VASP's U, which acts on other orbitals than our DFT code's, gave the d states 1 to 9 points more of the valence edge, in one made the lowest empty state another band's, and moved the d states' centre up by up to 0.4 eV and the anion's p down by up to 0.6 in the five where those were compared, while another choice of orbitals often changes a share by 10 to 60% of itself."}, "notes": ["Our DFT code projects the states on free atoms' orbitals, made orthogonal by Löwdin's method, and our own script averages over energy, so counts and shares are approximate.", "A shell's centre is the mean energy of the middle 80% of its filled states, over all its element's atoms, and its marks are the means around their 10% and 90% points. Its count includes its share of the bonds, so a formally empty shell has one too.", "Energies are from the valence-band top, and states are counted down to −12 eV, or −17 for Tl 6s, Tl 6p and Cl 3p. A shell may have gaps between its marks, so its centre is a mean and needn't be a level. Weight in a distant band can pull a mark far out, and the centre too.", "The U lowers the filled states of the shell that it acts on and raises the empty ones, so these figures depend on its size.", "The shares of the highest filled and the lowest empty state are means over any states that are degenerate with them. Those within 0.3 eV can differ, since a flatter band nearby can outweigh that state.", "The rest of the states lies in shells that aren't named, such as most elements' outer s, or in no orbital, as between the atoms. Most metals' empty p shells aren't projected on, so their neighbours' counts and shares take in part of that weight.", "The empty d shell of Ca is projected on for the shares, and not for the counts.", "The d shell of Ca is wide enough to take in part of the neighbours' states, so its weight in the filled states can be too high.", "These states are calculated without spin–orbit coupling, which would split Tl 6p.", "The remaining notes are on the crystal's structure and ground state.", "In our tests on five chlorides and bromides, the gap in r²SCAN with a U was up to 1.5 eV too narrow.", "r²SCAN+U+rVV10 can choose the wrong magnetic order, or give one to a crystal that really has none."], "caution": "The crystal's structure or ground state is in some doubt; see the notes after the results.", "structure": {"cell": {"a": 6.766, "c": 12.338}, "sites": [["Tl", "1a", 0, 0, 0], ["Tl", "1b", 0, 0, 0.5], ["Ca", "2d", "1/3", "2/3", 0.2265], ["Mn", "2d", "1/3", "2/3", 0.7489], ["Cl", "6g", 0.0087, 0.3783, 0.6509], ["Cl", "6g", 0.0337, 0.6888, 0.8848]], "relaxed_in": "r²SCAN+U+rVV10 (U = 1.7 eV on Mn)", "starting_structure": "a calculated one from the Alexandria database"}, "values": {"filled_shells": {"Tl 6s": {"electrons_per_atom": 1.5, "centre_eV": -3.83, "lower_mark_eV": -8.1, "upper_mark_eV": -0.1}, "Tl 6p": {"electrons_per_atom": 1.0, "centre_eV": null, "lower_mark_eV": null, "upper_mark_eV": -1.8}, "Mn 3d": {"electrons_per_atom": 5.2, "centre_eV": -2.8, "lower_mark_eV": -4.0, "upper_mark_eV": -0.6}, "Cl 3p": {"electrons_per_atom": 5.6, "centre_eV": -2.24, "lower_mark_eV": -3.9, "upper_mark_eV": -1.0}}, "shares_within_0.3_eV_of_the_valence_band_top_percent": {"Cl 3p": 60, "Mn 3d": 21, "Tl 6s": 16, "Ca 3d": 1, "Tl 6p": 1, "the rest": 2}, "shares_within_0.3_eV_of_the_conduction_band_bottom_percent": {"Cl 3p": 47, "Tl 6s": 41, "Mn 3d": 3, "Ca 3d": 2, "the rest": 6}, "shares_of_the_highest_filled_state_percent": {"Cl 3p": 59, "Tl 6s": 22, "Mn 3d": 16, "Ca 3d": 1, "the rest": 2}, "shares_of_the_lowest_empty_state_percent": {"Cl 3p": 46, "Tl 6s": 42, "the rest": 11}}, "ground_state": {"method": "r²SCAN+U+rVV10", "program": "our DFT code", "energy_above_hull_meV_per_atom": 58, "magnetic_order": "antiferromagnetic"}, "notes_on_the_results": {"notes": ["Part of Tl 6p lies far down, among the s bands, which pull its lower mark down to −15.0 eV, and can pull its centre too, which comes out at −6.95 eV, so neither is given as a value.", "The remaining notes are on the crystal's structure and ground state.", "The crystal's relaxation began in space group P-31c with 18 atoms in the primitive cell, and didn't keep that symmetry.", "Against the structure on which the magnetic orders were first compared, the lowest one's relaxation strains the crystal by up to 1.9% and shifts atoms by up to 0.29 Å."]}, "run_times": {"this_property": ["Our DFT code, r²SCAN+U+rVV10 single point with density of states, 2 runs (36 atoms, 75 k-points, 300-point k-mesh for the density of states, spin-polarised): 19 to 21 min each on 16 vCPUs (Intel Xeon).", "Of these, the runs added for the analysis of the shells (methods run: r²SCAN+U+rVV10) used 5.2 vCPU-hours.", "Of these, the runs added for the analysis of the band edges (methods run: r²SCAN+U+rVV10) used 5.5 vCPU-hours.", "A calculation may also rest on runs that weren't added for it."]}}